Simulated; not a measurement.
{"formula": "C6H22N2O6P2", "space_group": "P2_1/c", "property": "relaxed structure and formation energy", "method": {"name": "r²SCAN+rVV10", "program": "dft", "known_error": "On molecular and organic crystals with hydrogen in our tests, none with a Hubbard U, it put 14 formation energies 0.1 eV per atom below their measured enthalpies, and made volumes 5% too small, on average. Its competing phases and elements may have used any of our builds. Put on one zero, their energies agreed within 0.13 meV per atom in nine of ten, but about one magnetic run in fifty ended in another state."}, "notes": ["The hull is built from a list of measured and predicted phases of these elements, in the same method. Most of those were relaxed by a learned potential and then loosely by DFT, which in a few left the potential's cell as it was.", "The formation energy leaves out zero-point energy, which matters with so much hydrogen, and in our tests those of compounds rich in N–H bonds lay 0.06 to 0.19 eV per atom below their measured enthalpies.", "The cohesive energy is relative to free atoms, and not to free molecules.", "An organic compound can lie far above the hull and still keep, since its bonds change only over high barriers.", "The groups are judged by their atoms' distances, and leave out bonds to metals.", "A label such as C1 counts that element's sites, in the structure's order.", "The formation energy is relative to graphite, H₂ molecules, black P (measured enthalpies usually start from red P or else from white P, which lies higher), O₂ molecules and N₂ molecules.", "Our list of phases has no other structure of this formula, so none was compared.", "In a crystal of molecules, the gap in r²SCAN+rVV10 was typically 35 to 45% narrower than by G₀W₀ in our tests."], "structure": {"cell": {"a": 4.892, "b": 8.742, "c": 14.885, "beta": 107.2}, "sites": [["C", "4e", 0.003, 0.1262, 0.3926], ["C", "4e", 0.1079, 0.0122, 0.4729], ["C", "4e", 0.2224, 0.1543, 0.3408], ["H", "4e", 0.0797, 0.7318, 0.7678], ["H", "4e", 0.0489, 0.7351, 0.0796], ["H", "4e", 0.1516, 0.1148, 0.8071], ["H", "4e", 0.1957, 0.5849, 0.1574], ["H", "4e", 0.1541, 0.5979, 0.9449], ["H", "4e", 0.1183, 0.0269, 0.1126], ["H", "4e", 0.2622, 0.2176, 0.7274], ["H", "4e", 0.2572, 0.0526, 0.3031], ["H", "4e", 0.3092, 0.053, 0.5214], ["H", "4e", 0.4281, 0.188, 0.3892], ["H", "4e", 0.5529, 0.6704, 0.4877], ["P", "4e", 0.4698, 0.6254, 0.393], ["O", "4e", 0.179, 0.5503, 0.3707], ["O", "4e", 0.3152, 0.506, 0.6129], ["O", "4e", 0.4855, 0.7385, 0.8326], ["N", "4e", 0.1315, 0.2189, 0.7716]], "relaxed_in": "r²SCAN+rVV10", "before_relaxation": {"source": "a measured one from the Crystallography Open Database", "space_group": "P2_1/c", "cell": {"a": 4.933, "b": 8.907, "c": 15.246, "beta": 104.06}, "sites": [["C", "4e", 0.0122, 0.1286, 0.3972], ["C", "4e", 0.1111, 0.0162, 0.4741], ["C", "4e", 0.2328, 0.156, 0.3449], ["H", "4e", 0.0254, 0.74, 0.7564], ["H", "4e", 0.0345, 0.7249, 0.0775], ["H", "4e", 0.149, 0.138, 0.801], ["H", "4e", 0.1597, 0.5899, 0.1446], ["H", "4e", 0.1636, 0.5788, 0.9489], ["H", "4e", 0.192, 0.022, 0.124], ["H", "4e", 0.2602, 0.225, 0.7392], ["H", "4e", 0.2677, 0.0616, 0.3152], ["H", "4e", 0.2801, 0.0564, 0.5167], ["H", "4e", 0.4097, 0.1863, 0.3875], ["H", "4e", 0.4973, 0.654, 0.4703], ["P", "4e", 0.44, 0.6234, 0.3867], ["O", "4e", 0.1585, 0.5477, 0.3652], ["O", "4e", 0.3426, 0.5031, 0.6178], ["O", "4e", 0.4643, 0.7438, 0.829], ["N", "4e", 0.1453, 0.225, 0.7751]]}}, "values": {"formation_energy_eV_per_atom": -0.681, "energy_above_hull_meV_per_atom": 69, "cohesive_energy_eV_per_atom": 4.14, "band_gap_eV": 7.01, "gap_is_direct": false, "least_direct_gap_eV": 7.03, "density_g_per_cm3": 1.53, "volume_Å3_per_atom": 8.0, "magnetic_order": "none", "covalent_groups_of_non_metals_per_formula_unit": {"C6H18N2": 1, "H2PO3": 2}, "dimensions_of_bonding": 0, "is_polar": false, "nearest_neighbours_Å": {"H–O": 1.0, "H–N": 1.03, "C–H": 1.09, "H–P": 1.4, "P–O": 1.51}, "neighbours": {"C1 and C2": "2 H at 1.09 to 1.10 Å (107° apart) and 2 C at 1.52 Å (C–C–C 112°)", "C3": "2 H at 1.09 Å (108° apart), 1 N at 1.49 Å and 1 C at 1.52 Å (N–C–C 111°)", "H1": "1 N at 1.03 Å, facing 1 O at 1.93 Å (N–H···O 174°)", "H2, H4, H5, H8, H9 and H10": "1 C at 1.09 to 1.10 Å", "H3 and H7": "1 N at 1.04 Å, facing 1 O at 1.71 to 1.73 Å (N–H···O 170 to 177°)", "H6": "1 O at 1.00 Å, facing 1 O at 1.56 Å (O–H···O 167°)", "H11": "1 P at 1.40 Å", "P": "1 H at 1.40 Å and 3 O (2 at 1.51 and 1 at 1.58 Å)", "O1 and O3": "1 P at 1.51 Å", "O2": "1 H at 1.00 Å and 1 P at 1.58 Å", "N": "3 H (1 at 1.03 and 2 at 1.04 Å) and 1 C at 1.49 Å"}, "lowest_mixture_of_other_formulas": [{"formula": "(NH4)4P4O12", "space_group": "Cmce", "share_of_atoms": 0.474, "formation_energy_eV_per_atom": -1.334, "structure_is_from": "the Materials Project"}, {"formula": "CH4", "space_group": "I-43m", "share_of_atoms": 0.461, "formation_energy_eV_per_atom": -0.258, "structure_is_from": "the Materials Project"}, {"formula": "C", "share_of_atoms": 0.066}], "energy_above_that_mixture_meV_per_atom": 69}, "measured": ["Measured at 183 K: a = 4.933 Å, b = 8.907 Å, c = 15.246 Å and β = 104.06° (Mahmoudkhani and Langer, Acta Crystallographica E, 2001; COD 2200402). The relaxed volume is 6.4% smaller. In the measured cell, the relaxed fractional coordinates put every atom but H within 0.16 Å of its measured place, and every H within 0.37 Å. A measured place of H is often rough, above all where it was found with X-rays, which hardly see H and put it too near the atom that it is bonded to.", "Measured: volume 8.55 Å³/atom (183 K, diffraction)."], "notes_on_the_results": {"notes": ["DFT reaches this structure both by itself and after a learned potential has taken the relaxation's first steps. No distortion of lower symmetry was looked for, except any that an order of spins or orbitals brings, so the crystal may be unstable against one.", "Its volume ends 6% smaller than in the measured structure from which it began. The calculation leaves out thermal and zero-point expansion.", "The strongest bonds, judged by their lengths, form separate C₆H₁₈N₂ and H₂PO₃ groups, and the shortest contact between those is H–O at 1.56 Å. That joins two of one kind of part, and not parts of different kinds. Between atoms other than H it is O–O at 2.55 Å.", "The relaxed crystal is itself among the listed phases, and the Materials Project or the COD lists a sample in its space group.", "No moments survive from a start with parallel spins.", "The band gap is indirect, from a point near k = (0.25, 0, −0.55) to Γ. The least direct gap lies at Γ. Here k is in the reciprocal axes of the conventional cell."]}, "run_times": {"relaxation_and_ground_state": ["The learned potential PET-MAD, first guess at the structure, which DFT may not use (76 atoms): 55 s on 4 vCPUs (AMD EPYC).", "r²SCAN+rVV10 single point, 2 runs (76 atoms, 16 k-points, spin-polarised): 12 to 13 s each on 16 vCPUs (AMD EPYC).", "r²SCAN+rVV10 relaxation, 4 runs (76 atoms): from 15 s (12 k-points, 7 steps) to 27 s (16 k-points, 13 steps) on 16 vCPUs (AMD EPYC), summing to 87 s.", "r²SCAN+rVV10 single point with band energies, 2 runs (76 atoms, 16 k-points): 13 s (bands at 15 k-points) and 25 s (bands at 67 k-points) on 16 vCPUs.", "Together these used 44 vCPU-minutes."]}}